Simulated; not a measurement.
{"formula": "ZnTe", "space_group": "P6_422", "property": "core-level shift in X-ray photoemission", "of": {"line": "Zn 2p", "reference": "zinc, in space group 194"}, "method": {"name": "r²SCAN without spin–orbit coupling, with a core electron taken out of one atom in a supercell of 54 atoms, and the valence electrons relaxed (ΔSCF). Our own script subtracts the reference crystal's result", "program": "VASP 6.6.1, with our DFT code and pydefect 0.10.1 for a charged supercell's images", "known_error": "In our tests on 31 lines of mostly covalent crystals with a gap and no oxygen or halogen, it missed the measured shifts by 0.3 eV on average, usually too high, and by about 0.9 in diamond, AlN and ZnS, while in ionic oxides most shifts were about 1 eV too high."}, "notes": ["The hole leaves the supercell charged. The screening part includes a correction of +0.17 eV for its periodic images, with the electrons' permittivity of 10.0 to 12.6 that our DFT code gives in r²SCAN.", "Counted from the valence band's top, as the known error's measurements of such crystals are too, a shift tells as much of that top as of the atom's charge. Counted from the Fermi level, as most spectra are, the line would lie higher by up to that top's real distance from the conduction band. The top is r²SCAN's, whose error differs between kinds of state, so a small shift between two crystals with unlike tops may be the functional's.", "If the valence band's top is mainly of the p states of Te, spin–orbit coupling would raise it, and the shift with it, by tenths of an eV.", "A positive shift is a higher binding energy than the reference's. The initial-state part is from the level's depth in the ground state, and the screening part is positive where the hole is screened less well than in the reference. Satellites, vibrations and surfaces are left out.", "The level's depth is from the crystal's own cell, and the screening part from two runs of the supercell with the same settings, with the hole and without. There the hole's atom is a species of its own, and the others may have softer PAW files.", "The reference was calculated at its measured structure.", "The remaining notes are on the crystal's structure and ground state.", "Without spin–orbit coupling, a narrow gap in r²SCAN+rVV10 of a compound of Sb, Te, Hg or Tl can be too wide as well as too narrow.", "With spin–orbit coupling a gap in r²SCAN+rVV10 is usually too narrow, so it needn't be nearer the real one than the gap without."], "structure": {"cell": {"a": 4.272, "c": 9.674}, "sites": [["Zn", "3c", 0.5, 0, 0], ["Te", "3d", 0.5, 0, 0.5]], "relaxed_in": "r²SCAN+rVV10", "starting_structure": "a calculated one from the Materials Project"}, "values": {"binding_energy_from_the_valence_band_top_eV": 1021.89, "binding_energy_shift_eV": 0.09, "initial_state_part_eV": -0.72, "screening_part_eV": 0.81, "counted_from": "the valence band's top", "reference_counted_from": "the Fermi level"}, "ground_state": {"method": "r²SCAN+rVV10", "program": "our DFT code", "energy_above_hull_meV_per_atom": 141, "magnetic_order": "none"}, "notes_on_the_results": {"notes": ["The remaining notes are on the crystal's structure and ground state.", "The crystal's relaxation began in space group P3_121 with 6 atoms in the primitive cell, and ended within 0.03 Å of the higher symmetry of space group P6_422.", "The crystal lies 141 meV per atom above another structure of this formula, a measured one (COD 1540181) in space group F-43m."]}, "run_times": {"this_property": ["Our DFT code, r²SCAN DFPT permittivity and Born charges with their ground state (6 atoms, 243 k-points, further k-points of its own for the field's response): 26 s on 16 vCPUs (AMD EPYC).", "pydefect, image-charge correction: 1 s on 4 vCPUs (AMD EPYC).", "Its runs, timed or not, include those on its reference."]}}